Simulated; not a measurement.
{"series": "Ions by the loss of Cl from SiClBrₙI, in the gas", "what_changes": "the number of Br ligands, n", "about": "These values are gathered from the members' own records, and the series may have further members that aren't given here. A pair of members is compared in the methods that have both. The methods disagree on it if two put it in opposite orders, each by more than any stated margin, and it's otherwise too close to tell if one is within that margin. Signs are counted likewise. A percentage is null where the mean size is within the margin. Agreement between methods doesn't show that they're right.", "quantities": [{"quantity": "the threshold at 0 K of dissociative attachment, with the electron on what is lost, in eV", "methods_and_checks": ["A threshold is the least energy that an electron has to bring for the parts at rest, with no barrier or resonance calculated, and a negative one means that the step gives out energy. Single points in PySCF, in a triple-zeta basis with diffuse functions (quadruple zeta for CCSD(T)), on ωB97X-D3(BJ) structures, with a shared spin–orbit shift and, unless the value is vertical, zero-point energy. A member may never have been made. Each ion has the lowest form that any start reached. Other isomers weren't searched for, and may lie lower. Thresholds of attachment aren't checked against measurements."], "members": [{"member": "e⁻ + SiClI → SiI + Cl⁻", "ωB97M-V": 0.81, "PBE0-D3(BJ)": 0.74, "r²SCAN-D4": 0.71, "B2GP-PLYP-D3(BJ)": 0.73, "CCSD(T)": 0.71}, {"member": "e⁻ + SiClBrI → SiBrI + Cl⁻", "ωB97M-V": -0.77, "PBE0-D3(BJ)": -0.47, "r²SCAN-D4": -0.4, "B2GP-PLYP-D3(BJ)": -0.6, "CCSD(T)": -0.68}, {"member": "e⁻ + SiClBr2I → SiBr2I + Cl⁻", "ωB97M-V": 0.91, "PBE0-D3(BJ)": 0.79, "r²SCAN-D4": 0.71, "B2GP-PLYP-D3(BJ)": 0.84, "CCSD(T)": 0.9}], "agreement": {"margin": 0.05, "all methods": {"on_each_member's_sign": {"agree": 3, "disagree": 0}, "on_each_pair's_order": {"agree": 2, "disagree": 0, "too_close_to_tell": 1}}, "PBE0-D3(BJ) against ωB97M-V": {"on_each_member's_sign": {"agree": 3, "disagree": 0}, "on_each_pair's_order": {"agree": 2, "disagree": 0, "too_close_to_tell": 1}, "mean_difference": 0.0367, "mean_absolute_difference_as_percent_of_the_mean_size": 19.7, "mean_absolute_difference_in_changes_between_members_as_percent_of_their_mean_size": 25.0}, "r²SCAN-D4 against ωB97M-V": {"on_each_member's_sign": {"agree": 3, "disagree": 0}, "on_each_pair's_order": {"agree": 2, "disagree": 0, "too_close_to_tell": 1}, "mean_difference": 0.0233, "mean_absolute_difference_as_percent_of_the_mean_size": 26.9, "mean_absolute_difference_in_changes_between_members_as_percent_of_their_mean_size": 33.9}, "B2GP-PLYP-D3(BJ) against ωB97M-V": {"on_each_member's_sign": {"agree": 3, "disagree": 0}, "on_each_pair's_order": {"agree": 3, "disagree": 0}, "mean_difference": 0.00667, "mean_absolute_difference_as_percent_of_the_mean_size": 12.9, "mean_absolute_difference_in_changes_between_members_as_percent_of_their_mean_size": 14.9}, "CCSD(T) against ωB97M-V": {"on_each_member's_sign": {"agree": 3, "disagree": 0}, "on_each_pair's_order": {"agree": 3, "disagree": 0}, "mean_difference": -0.00667, "mean_absolute_difference_as_percent_of_the_mean_size": 8.0, "mean_absolute_difference_in_changes_between_members_as_percent_of_their_mean_size": 11.3}}}, {"quantity": "the threshold at 0 K of dissociative ionisation, in eV", "methods_and_checks": ["A threshold is the least energy that an electron has to bring for the parts at rest, with no barrier or resonance calculated, and a negative one means that the step gives out energy. Single points in PySCF, in a triple-zeta basis with diffuse functions (quadruple zeta for CCSD(T)), on ωB97X-D3(BJ) structures, with a shared spin–orbit shift and, unless the value is vertical, zero-point energy. A member may never have been made. Each ion has the lowest form that any start reached. Other isomers weren't searched for, and may lie lower. The check that follows covers only the members that are marked as within it. On 16 measured thresholds of dissociative ionisation (of halomethanes, three hydrides and three carbonyls), ωB97M-V is off by a mean of 0.25 eV (2.1%), which passes the limit of 3% that was set beforehand, as do its trends."], "members": [{"member": "e⁻ + SiClI → SiI⁺ + Cl + 2 e⁻", "ωB97M-V": 11.48, "PBE0-D3(BJ)": 11.59, "r²SCAN-D4": 11.63, "B2GP-PLYP-D3(BJ)": 11.39, "CCSD(T)": 11.42}, {"member": "e⁻ + SiClBrI → SiBrI⁺ + Cl + 2 e⁻", "ωB97M-V": 11.81, "PBE0-D3(BJ)": 11.87, "r²SCAN-D4": 11.88, "B2GP-PLYP-D3(BJ)": 11.75, "CCSD(T)": 11.79}, {"member": "e⁻ + SiClBr2I → SiBr2I⁺ + Cl + 2 e⁻", "ωB97M-V": 11.91, "PBE0-D3(BJ)": 11.85, "r²SCAN-D4": 11.84, "B2GP-PLYP-D3(BJ)": 11.76, "CCSD(T)": 11.85}], "agreement": {"margin": 0.05, "all methods": {"on_each_member's_sign": {"agree": 3, "disagree": 0}, "on_each_pair's_order": {"agree": 2, "disagree": 0, "too_close_to_tell": 1}}, "PBE0-D3(BJ) against ωB97M-V": {"on_each_member's_sign": {"agree": 3, "disagree": 0}, "on_each_pair's_order": {"agree": 2, "disagree": 0, "too_close_to_tell": 1}, "mean_difference": 0.0367, "mean_absolute_difference_as_percent_of_the_mean_size": 0.7, "mean_absolute_difference_in_changes_between_members_as_percent_of_their_mean_size": 39.5}, "r²SCAN-D4 against ωB97M-V": {"on_each_member's_sign": {"agree": 3, "disagree": 0}, "on_each_pair's_order": {"agree": 2, "disagree": 0, "too_close_to_tell": 1}, "mean_difference": 0.05, "mean_absolute_difference_as_percent_of_the_mean_size": 0.8, "mean_absolute_difference_in_changes_between_members_as_percent_of_their_mean_size": 51.2}, "B2GP-PLYP-D3(BJ) against ωB97M-V": {"on_each_member's_sign": {"agree": 3, "disagree": 0}, "on_each_pair's_order": {"agree": 2, "disagree": 0, "too_close_to_tell": 1}, "mean_difference": -0.1, "mean_absolute_difference_as_percent_of_the_mean_size": 0.9, "mean_absolute_difference_in_changes_between_members_as_percent_of_their_mean_size": 20.9}, "CCSD(T) against ωB97M-V": {"on_each_member's_sign": {"agree": 3, "disagree": 0}, "on_each_pair's_order": {"agree": 3, "disagree": 0}, "mean_difference": -0.0467, "mean_absolute_difference_as_percent_of_the_mean_size": 0.4, "mean_absolute_difference_in_changes_between_members_as_percent_of_their_mean_size": 9.3}}}, {"quantity": "the threshold at 0 K of dissociative attachment, with the electron on what remains, in eV", "methods_and_checks": ["A threshold is the least energy that an electron has to bring for the parts at rest, with no barrier or resonance calculated, and a negative one means that the step gives out energy. Single points in PySCF, in a triple-zeta basis with diffuse functions (quadruple zeta for CCSD(T)), on ωB97X-D3(BJ) structures, with a shared spin–orbit shift and, unless the value is vertical, zero-point energy. A member may never have been made. Each ion has the lowest form that any start reached. Other isomers weren't searched for, and may lie lower. Thresholds of attachment aren't checked against measurements."], "members": [{"member": "e⁻ + SiClI → SiI⁻ + Cl", "ωB97M-V": 2.98, "PBE0-D3(BJ)": 2.69, "r²SCAN-D4": 2.65, "B2GP-PLYP-D3(BJ)": 2.8, "CCSD(T)": 2.72}, {"member": "e⁻ + SiClBrI → SiBrI⁻ + Cl", "ωB97M-V": 1.28, "PBE0-D3(BJ)": 1.34, "r²SCAN-D4": 1.41, "B2GP-PLYP-D3(BJ)": 1.32, "CCSD(T)": 1.22}, {"member": "e⁻ + SiClBr2I → SiBr2I⁻ + Cl", "ωB97M-V": 1.23, "PBE0-D3(BJ)": 1.27, "r²SCAN-D4": 1.32, "B2GP-PLYP-D3(BJ)": 1.26, "CCSD(T)": 1.24}], "agreement": {"margin": 0.05, "all methods": {"on_each_member's_sign": {"agree": 3, "disagree": 0}, "on_each_pair's_order": {"agree": 2, "disagree": 0, "too_close_to_tell": 1}}, "PBE0-D3(BJ) against ωB97M-V": {"on_each_member's_sign": {"agree": 3, "disagree": 0}, "on_each_pair's_order": {"agree": 2, "disagree": 0, "too_close_to_tell": 1}, "mean_difference": -0.0633, "mean_absolute_difference_as_percent_of_the_mean_size": 7.1, "mean_absolute_difference_in_changes_between_members_as_percent_of_their_mean_size": 20.0}, "r²SCAN-D4 against ωB97M-V": {"on_each_member's_sign": {"agree": 3, "disagree": 0}, "on_each_pair's_order": {"agree": 2, "disagree": 0, "too_close_to_tell": 1}, "mean_difference": -0.0367, "mean_absolute_difference_as_percent_of_the_mean_size": 10.0, "mean_absolute_difference_in_changes_between_members_as_percent_of_their_mean_size": 26.3}, "B2GP-PLYP-D3(BJ) against ωB97M-V": {"on_each_member's_sign": {"agree": 3, "disagree": 0}, "on_each_pair's_order": {"agree": 2, "disagree": 0, "too_close_to_tell": 1}, "mean_difference": -0.0367, "mean_absolute_difference_as_percent_of_the_mean_size": 4.6, "mean_absolute_difference_in_changes_between_members_as_percent_of_their_mean_size": 12.6}, "CCSD(T) against ωB97M-V": {"on_each_member's_sign": {"agree": 3, "disagree": 0}, "on_each_pair's_order": {"agree": 2, "disagree": 0, "too_close_to_tell": 1}, "mean_difference": -0.103, "mean_absolute_difference_as_percent_of_the_mean_size": 6.0, "mean_absolute_difference_in_changes_between_members_as_percent_of_their_mean_size": 15.4}}}]}